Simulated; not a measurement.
{"formula": "CuAlTeSe", "space_group": "I2_12_12_1", "property": "band gap", "method": {"name": "HSE06, without phonons or spin–orbit coupling, but for the values that name the coupling", "program": "dft", "known_error": "In our tests on 80 compounds of Cu or Ag, HSE06 missed the measured gap by 0.35 eV on average, and was usually too narrow."}, "notes": ["The change that spin–orbit coupling makes to the gap is from HSE06 made self-consistent with it."], "values": {"band_gap_eV": 1.83, "gap_type": "direct", "valence_top_at": "Γ", "conduction_bottom_at": "Γ", "least_direct_gap_eV": 1.83, "band_gap_with_spin_orbit_eV": 1.68, "least_direct_gap_with_spin_orbit_eV": 1.68}, "structure": {"cell": {"a": 5.835, "b": 5.831, "c": 11.495}, "sites": [["Cu", "4c", 0, 0.25, 0.1362], ["Al", "4c", 0, 0.25, 0.6341], ["Te", "4b", 0.25, 0.0091, 0], ["Se", "4a", 0.7447, 0, 0.25]], "relaxed_in": "r²SCAN", "starting_structure": "a calculated one from the Open Quantum Materials Database"}, "ground_state": {"method": "r²SCAN", "program": "dft", "energy_above_hull_meV_per_atom": 26, "band_gap_eV": 1.21, "band_gap_with_spin_orbit_eV": 1.11, "magnetic_order": "none"}, "run_times": {"this_property": ["HSE06 single point with band energies (8 atoms, 75 k-points, bands at 2 k-points): 31 s on 16 vCPUs (AMD EPYC).", "HSE06 single point (8 atoms, 16 k-points): 8 s on 16 vCPUs (Intel Xeon).", "HSE06+SOC single point (8 atoms, 16 k-points): 34 s on 16 vCPUs (AMD EPYC).", "Together these used 19 vCPU-minutes."]}}